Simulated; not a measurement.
{"formula": "Ba2SnGeN", "space_group": "P2_1/m", "property": "optical response and colour of a metal", "method": {"name": "r²SCAN+rVV10", "program": "dft", "known_error": "In our tests on 21 metals, its reflectance near 633 nm missed the measured one by 4 percentage points in the median, but by 19 to 28 in copper, TiN and AuAl₂, and in an earlier test by 38 in VN."}, "notes": ["The spectrum is that of independent particles, without local fields or spin–orbit coupling. The free electrons' damping isn't calculated, but taken as 0.1 eV. The transitions between bands are smeared by 0.1 eV, and their lifetimes, which would smooth peaks and dips, are left out.", "A reflectance is a flat surface's at normal incidence, and the colour is that of its mirror reflection in daylight. They and ε are means over polarisations. The film is free-standing and has that mean ε, and the sunlight is AM1.5G. The sphere is far smaller than the wavelength, and a value for a range is a mean over photon energy. The dip is the lowest clear local minimum from 390 to 750 nm, and its place is only rough.", "The lowest plasmon is taken as the first energy at which ε₁ rises through zero with an ε₂ under 2, or under 5 if that zero is sharp. The strongest peak of energy loss can lie far higher. Over 8 eV ε₁ often grazes zero, so the plasmon can be many eV wide, and another zero could have counted. Its energy hasn't been tested against measurement."], "values": {"unscreened_plasma_energy_of_free_electrons_eV": 2.28, "least_unscreened_plasma_energy_over_polarisations_eV": 0.91, "polarisation_of_plasmon_and_onset": "in the direction in which the crystal conducts best", "lowest_plasmon_eV": 10.54, "interband_onset_eV": 0.38, "reflectance_percent": {"450 nm": 34, "550 nm": 38, "633 nm": 35, "650 nm": 35}, "permittivity_at_633_nm": {"ε1": 7.6, "ε2": 9.3}, "dip_in_reflectance": {"wavelength_nm": 410, "reflectance_percent": 30}, "interband_ε2": {"0.5 eV": 4.6, "0.75 eV": 6.6, "1 eV": 5.3, "1.25 eV": 5.1, "1.5 eV": 7.1, "2 eV": 9.2, "3 eV": 5.8, "5 eV": 6.8}, "colour_CIELAB": {"L*": 67, "a*": -4, "b*": 3, "C*": 5}, "sunlight_absorbed_by_an_opaque_piece_percent": 65, "daylight_through_a_10_nm_film_percent": 41, "width_of_hyperbolic_range_eV": 0.37, "absorption_of_a_small_sphere_in_water_um2_per_um3": {"400 to 700 nm": 15, "700 to 1350 nm": 5.0}, "mean_interband_ε2_from_800_to_2500_nm": 5.9}, "structure": {"cell": {"a": 7.212, "b": 4.304, "c": 9.904, "beta": 110.47}, "sites": [["Ba", "2e", 0.2089, 0.25, 0.4667], ["Ba", "2e", 0.2126, 0.25, 0.8673], ["Sn", "2e", 0.6854, 0.25, 0.8112], ["Ge", "2e", 0.5454, 0.25, 0.2807], ["N", "2e", 0.8194, 0.25, 0.3302]], "relaxed_in": "r²SCAN+rVV10", "starting_structure": "a calculated one from the Alexandria database"}, "ground_state": {"method": "r²SCAN+rVV10", "program": "dft", "energy_above_hull_meV_per_atom": 39, "magnetic_order": "none"}, "notes_on_the_results": {"notes": ["The free electrons' plasma energy is 2.28 eV (3.6 along b, 1.5 at 4° from a and 0.9 nearly perpendicular to the ab plane). The plasmon is given for light polarised in the direction in which the crystal conducts best. That polarisation's ε₁ first rises through zero at 0.89 eV, but with an ε₂ of 6.2 that is too damped to count as a plasmon. The lowest zero that is sharp, or has little loss, is the plasmon at 10.54 eV.", "Up to 8 eV, the mean ε₂ of the transitions between bands has local peaks of 6.7 at 0.8 eV, 9.6 at 2.4 eV and 8.6 at 4.2 eV. For light polarised in the direction in which the crystal conducts best, the ε₂ of the transitions between bands first reaches 1 at 0.38 eV. A clear window, in which it stays under 1 just above the plasmon, is looked for only where the plasmon lies under 5 eV.", "At 633 nm, by axis, ε is 5.1 + 16i along b, 7.2 + 5.0i at 29° from c and 10 + 7.3i at 49° from a. Depending on the polarisation, the reflectance runs from 27 to 45%, a contrast of 19 points by the unrounded values.", "The absorption of a small sphere of it in water has no strong, clear peak between 0.5 and 5 eV, but rises to 58 μm² per μm³ by 5 eV. The sphere's plasmon needs ε₁ near −3.5 and a small ε₂.", "From 0.35 eV to 0.72 eV the crystal is hyperbolic: ε₁ is negative for one polarisation and positive for another, and in both larger in size than ε₂. The loss matters least at 0.50 eV, where ε is −33 + 11i along b and 8.6 + 2.9i at 3° from c. Its lower end is set by the positive ε₁, and just beyond it ε is 5.7 + 6.0i at 51° from c. Its upper end is set by the negative ε₁, and just beyond it ε is −6.9 + 7.3i along b."]}, "run_times": {"this_property": ["r²SCAN+rVV10 single point with independent-particle optics (10 atoms, 240 k-points, 120-point k-mesh for the optics, 153 bands, k·p interpolation between the k-points): 37 s on 16 vCPUs (AMD EPYC)."]}}